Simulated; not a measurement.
{"formula": "Mg2ZnBN3", "space_group": "P6_3/mmc", "property": "band gap", "method": {"name": "HSE06, without phonons or spin–orbit coupling, but for the values that name the coupling", "program": "dft", "known_error": "In our tests on 150 semiconductors to which it gave 1 to 4 eV, HSE06 missed the measured gap by 0.3 eV on average, and was up to about 1 eV too narrow in ionic ones."}, "structure": {"cell": {"a": 3.444, "c": 16.479}, "sites": [["Mg", "4f", "1/3", "2/3", 0.1228], ["Zn", "2b", 0, 0, 0.25], ["B", "2a", 0, 0, 0], ["N", "2c", "1/3", "2/3", 0.25], ["N", "4e", 0, 0, 0.0811]], "relaxed_in": "r²SCAN", "starting_structure": "a calculated one, made by putting other elements into a structure from the Materials Project or the Crystallography Open Database and relaxing it with the learned potential PET-OMat"}, "values": {"band_gap_eV": 2.08, "gap_type": "direct", "valence_top_at": "Γ", "conduction_bottom_at": "Γ", "least_direct_gap_eV": 2.08, "band_gap_with_spin_orbit_eV": 2.06}, "ground_state": {"method": "r²SCAN", "program": "dft", "energy_above_hull_meV_per_atom": 12, "band_gap_eV": 1.25, "magnetic_order": "none"}, "notes_on_the_results": {"notes": ["The gap with spin–orbit coupling is HSE06's, less the 0.02 eV that the coupling takes from the gap in r²SCAN on this structure."]}, "run_times": {"this_property": ["HSE06 single point (14 atoms, 128 k-points): 15 s on 16 vCPUs (AMD EPYC).", "r²SCAN+SOC single point with band energies (14 atoms, 98 k-points, with a search for the band edges over many further k-points): 8 s on 16 vCPUs (AMD EPYC).", "Together these used 6.1 vCPU-minutes.", "Of these, the runs added for a study of the band edges with spin–orbit coupling (methods run: r²SCAN+SOC) used 2.1 vCPU-minutes.", "A calculation may also rest on runs that weren't added for it."]}}